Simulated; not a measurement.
{"material": "amorphous Ta₀.₇La₀.₃O₂.₂ on monolayer MoSe₂", "family": "amorphous insulators on monolayer channels", "design": {"channel": "MoSe2", "host": "Ta", "guest": "La", "share": 0.3, "nitrogen": 0}, "what": "one cell of amorphous Ta₀.₇La₀.₃O₂.₂", "formula": "La9Ta21O66", "method": "Quenched from the melt with the learned potential PET-MAD, which also gave the vibrations, and relaxed with its cell in r²SCAN (our DFT code). The gap with vibrations is from one snapshot, so its difference from the gap at rest is noisy. A gap is at Γ. It passes over one filled level for every 20 anions, and up to as many empty ones that are spread over fewer than ten atoms. The optical permittivity is from r²SCAN in VASP.", "check_against_measurements": {"summary": "This method failed its check, against 20 barriers for holes by photoemission on MoS₂ and WS₂ of one or more layers. A change of insulator was 1.31 eV off (root mean square), where 0.5 was allowed and predicting no change gives 1.28. The values were 1.0 eV off, and the worst, one each of TiO₂ and ZnO, 2.5 eV. Three changes of channel on silica were 0.95 eV off, against 0.57. Six conduction edges by internal photoemission were from 0.4 eV too low to 1.4 eV too high. These figures are from before hydrogen was tethered to the anions in the melt. The channel's gap, which the barrier for electrons subtracts, is unchecked, as are the density, the permittivity and the bonds.", "properties": {}}, "caveats": ["By our own rule, a cell is partly crystallised if its cations' strongest Bragg peak is over half a perfect crystal's. Glassy ones have 0.15 to 0.4 of it, and some lie between.", "The hybrid's gaps of these glasses can miss those of real films by about 2 eV either way. Silica's is 9.9 eV against a measured 8.9 (Afanas'ev and Stesmans, 2000)."], "quench_ps": 13.8, "partly_crystallised": false, "density_g_cm3": 7.457, "optical_permittivity_zz": 4.264, "gap_ev": {"r2scan": 4.204, "hse06": 5.168, "dielectric_dependent_pbe0": 5.793, "dielectric_dependent_pbe0_with_vibrations": 5.739}, "cations": {"La": {"anions_around": 7.667, "median_bond_angstrom": 2.509}, "Ta": {"anions_around": 5.857, "median_bond_angstrom": 1.971}}, "largest_force_left_ev_angstrom": 0.05, "structure_from_learned_potential": {"lattice_angstrom": [[11.103, 0.0, 0.0], [0.0, 11.103, 0.0], [0.0, 0.0, 11.103]], "sites_fractional": [["O", 0.7036, 0.7003, 0.3026], ["Ta", 0.519, 0.8943, 0.5591], ["O", 0.6562, 0.9142, 0.1751], ["O", 0.1342, 0.9073, 0.7526], ["Ta", 0.5646, 0.7995, 0.2561], ["Ta", 0.7919, 0.0243, 0.888], ["O", 0.9283, 0.5578, 0.0617], ["O", 0.08, 0.3514, 0.9143], ["O", 0.7678, 0.4829, 0.5575], ["O", 0.9435, 0.6217, 0.3807], ["Ta", 0.9807, 0.9611, 0.3513], ["O", 0.2163, 0.088, 0.5656], ["Ta", 0.4246, 0.5714, 0.4398], ["O", 0.4774, 0.7227, 0.8733], ["O", 0.4347, 0.5044, 0.6287], ["La", 0.6329, 0.6093, 0.6745], ["Ta", 0.2483, 0.0439, 0.7339], ["O", 0.693, 0.8777, 0.9126], ["Ta", 0.5409, 0.5743, 0.001], ["O", 0.3864, 0.1633, 0.758], ["O", 0.8051, 0.2323, 0.7118], ["La", 0.2863, 0.2824, 0.2513], ["O", 0.0673, 0.0253, 0.0653], ["O", 0.2483, 0.0231, 0.9068], ["O", 0.3617, 0.4369, 0.3738], ["O", 0.7793, 0.7171, 0.5535], ["O", 0.8329, 0.2767, 0.1193], ["O", 0.2706, 0.643, 0.495], ["O", 0.9167, 0.6575, 0.8224], ["O", 0.4112, 0.9325, 0.7119], ["La", 0.9419, 0.8113, 0.6677], ["O", 0.1387, 0.0246, 0.3269], ["O", 0.5644, 0.1987, 0.0676], ["O", 0.2014, 0.7967, 0.3163], ["O", 0.7871, 0.4421, 0.3344], ["O", 0.526, 0.311, 0.8457], ["O", 0.2947, 0.3141, 0.5899], ["O", 0.6184, 0.8374, 0.6982], ["O", 0.3692, 0.0984, 0.2815], ["Ta", 0.4661, 0.1687, 0.9378], ["La", 0.6794, 0.1232, 0.2351], ["La", 0.2186, 0.544, 0.6791], ["O", 0.4686, 0.996, 0.9487], ["O", 0.0778, 0.2531, 0.1637], ["O", 0.6037, 0.4509, 0.0859], ["Ta", 0.9822, 0.5329, 0.906], ["O", 0.4012, 0.8673, 0.2147], ["Ta", 0.2372, 0.4032, 0.9609], ["Ta", 0.7867, 0.1065, 0.5858], ["O", 0.8391, 0.9967, 0.7201], ["O", 0.1289, 0.1694, 0.7609], ["O", 0.5757, 0.2887, 0.3255], ["O", 0.4976, 0.727, 0.5408], ["O", 0.5699, 0.3146, 0.5879], ["O", 0.3178, 0.4064, 0.807], ["Ta", 0.3003, 0.9527, 0.3279], ["La", 0.2623, 0.6623, 0.155], ["O", 0.0363, 0.8441, 0.4719], ["O", 0.9776, 0.1769, 0.5954], ["O", 0.0709, 0.3757, 0.6628], ["La", 0.7157, 0.3355, 0.9475], ["O", 0.1991, 0.4488, 0.1199], ["O", 0.9389, 0.8919, 0.9081], ["O", 0.9185, 0.1652, 0.9093], ["O", 0.581, 0.9005, 0.396], ["O", 0.63, 0.0422, 0.5804], ["La", 0.9837, 0.4331, 0.2452], ["O", 0.8148, 0.0314, 0.0599], ["O", 0.6452, 0.5385, 0.8717], ["O", 0.1518, 0.564, 0.8899], ["O", 0.1602, 0.7886, 0.0186], ["O", 0.9064, 0.0979, 0.2623], ["O", 0.5934, 0.5305, 0.4412], ["Ta", 0.4346, 0.3297, 0.69], ["O", 0.885, 0.4104, 0.8295], ["Ta", 0.1095, 0.9207, 0.9387], ["O", 0.8606, 0.9935, 0.4756], ["Ta", 0.9572, 0.1555, 0.1043], ["O", 0.7673, 0.2168, 0.4511], ["O", 0.3637, 0.9271, 0.4801], ["O", 0.1214, 0.2987, 0.4015], ["O", 0.4441, 0.6589, 0.2939], ["Ta", 0.5283, 0.8741, 0.8427], ["Ta", 0.7833, 0.6036, 0.4267], ["Ta", 0.9715, 0.2637, 0.7635], ["Ta", 0.6687, 0.3583, 0.4422], ["O", 0.3749, 0.5353, 0.0044], ["La", 0.8125, 0.7946, 0.0826], ["O", 0.3283, 0.258, 0.0079], ["O", 0.1397, 0.5724, 0.301], ["O", 0.0632, 0.6473, 0.5895], ["O", 0.654, 0.1152, 0.8696], ["Ta", 0.1365, 0.2419, 0.5561], ["O", 0.5902, 0.7088, 0.0929], ["Ta", 0.1116, 0.6875, 0.4261], ["O", 0.9364, 0.8495, 0.24]]}, "structure_after_r2scan": {"lattice_angstrom": [[10.986, -0.101, -0.251], [-0.101, 11.119, -0.097], [-0.251, -0.097, 11.139]], "sites_fractional": [["O", 0.7111, 0.6929, 0.2975], ["Ta", 0.5197, 0.8913, 0.5632], ["O", 0.6618, 0.9163, 0.1872], ["O", 0.1588, 0.8937, 0.7636], ["Ta", 0.5692, 0.7951, 0.2534], ["Ta", 0.7979, 0.0137, 0.8832], ["O", 0.9264, 0.5642, 0.0505], ["O", 0.0743, 0.3559, 0.9055], ["O", 0.7729, 0.4809, 0.5638], ["O", 0.9502, 0.6187, 0.4029], ["Ta", 0.9868, 0.9603, 0.3537], ["O", 0.1903, 0.0909, 0.5682], ["Ta", 0.4251, 0.5672, 0.4408], ["O", 0.4689, 0.7139, 0.8539], ["O", 0.4377, 0.5069, 0.6303], ["La", 0.648, 0.6117, 0.6789], ["Ta", 0.2399, 0.0449, 0.7236], ["O", 0.7014, 0.8639, 0.9124], ["Ta", 0.5421, 0.5663, 0.9976], ["O", 0.3772, 0.1581, 0.7475], ["O", 0.8012, 0.2259, 0.7079], ["La", 0.2762, 0.2806, 0.2434], ["O", 0.0812, 0.0446, 0.0651], ["O", 0.2688, 0.0459, 0.9095], ["O", 0.3556, 0.4355, 0.3661], ["O", 0.782, 0.7173, 0.5538], ["O", 0.8126, 0.2613, 0.1202], ["O", 0.2754, 0.634, 0.5007], ["O", 0.8942, 0.6535, 0.8092], ["O", 0.411, 0.9244, 0.7119], ["La", 0.952, 0.8103, 0.671], ["O", 0.1466, 0.0248, 0.3257], ["O", 0.546, 0.1886, 0.0568], ["O", 0.2134, 0.7965, 0.3306], ["O", 0.7883, 0.438, 0.3427], ["O", 0.5066, 0.2979, 0.8481], ["O", 0.2955, 0.3016, 0.5779], ["O", 0.6253, 0.8434, 0.7007], ["O", 0.3742, 0.0998, 0.2679], ["Ta", 0.4318, 0.1556, 0.9324], ["La", 0.6635, 0.1359, 0.2306], ["La", 0.2765, 0.6296, 0.7194], ["O", 0.4743, 0.9831, 0.9499], ["O", 0.0633, 0.2656, 0.1628], ["O", 0.6035, 0.4447, 0.0826], ["Ta", 0.9721, 0.5356, 0.894], ["O", 0.4046, 0.8626, 0.2127], ["Ta", 0.2329, 0.4141, 0.9535], ["Ta", 0.7905, 0.0988, 0.5808], ["O", 0.8451, 0.9933, 0.7172], ["O", 0.108, 0.1452, 0.7759], ["O", 0.5697, 0.2976, 0.3298], ["O", 0.4871, 0.7227, 0.5547], ["O", 0.5666, 0.3196, 0.5938], ["O", 0.3106, 0.4233, 0.7961], ["Ta", 0.3086, 0.9556, 0.3234], ["La", 0.2625, 0.6646, 0.1617], ["O", 0.0466, 0.8466, 0.4767], ["O", 0.9715, 0.1782, 0.5903], ["O", 0.0691, 0.3692, 0.6668], ["La", 0.7054, 0.317, 0.9342], ["O", 0.2, 0.4526, 0.1144], ["O", 0.9602, 0.8931, 0.9017], ["O", 0.9069, 0.1676, 0.9151], ["O", 0.5809, 0.8734, 0.4044], ["O", 0.6296, 0.0377, 0.5733], ["La", 0.9769, 0.4413, 0.2431], ["O", 0.8288, 0.0114, 0.0567], ["O", 0.6353, 0.5248, 0.8661], ["O", 0.1443, 0.5743, 0.8884], ["O", 0.1841, 0.8105, 0.0284], ["O", 0.9103, 0.0926, 0.2638], ["O", 0.5962, 0.5324, 0.4483], ["Ta", 0.4258, 0.3387, 0.6887], ["O", 0.8739, 0.4052, 0.827], ["Ta", 0.1269, 0.9364, 0.9455], ["O", 0.8641, 0.9879, 0.4726], ["Ta", 0.9476, 0.1516, 0.1062], ["O", 0.7588, 0.2106, 0.4496], ["O", 0.3705, 0.9521, 0.4806], ["O", 0.1048, 0.3124, 0.3967], ["O", 0.4463, 0.6564, 0.299], ["Ta", 0.5303, 0.8691, 0.8424], ["Ta", 0.7845, 0.6005, 0.4281], ["Ta", 0.9699, 0.2595, 0.7634], ["Ta", 0.669, 0.3561, 0.4555], ["O", 0.3715, 0.5429, 0.9998], ["La", 0.8143, 0.7914, 0.0853], ["O", 0.3141, 0.2671, 0.0019], ["O", 0.1333, 0.5811, 0.2991], ["O", 0.0929, 0.6654, 0.6105], ["O", 0.6587, 0.0985, 0.8619], ["Ta", 0.1251, 0.2572, 0.5491], ["O", 0.5916, 0.7065, 0.0871], ["Ta", 0.1197, 0.69, 0.4361], ["O", 0.9482, 0.8433, 0.2427]]}, "run_times": ["r²SCAN and HSE06 on the channel in our DFT code, 2 runs (3 to 12 atoms): 10 to 58 s each on 16 vCPUs (AMD EPYC).", "melt, quench and vibrations of the glass with PET-MAD, 6 runs (96 atoms): 793 to 2,011 s each on 4 vCPUs (AMD EPYC, Intel Xeon).", "r²SCAN relaxation of the glass in our DFT code, 6 runs (96 atoms): 142 to 574 s each on 16 vCPUs (AMD EPYC, Intel Xeon).", "levels of the glass in our DFT code, once with HSE06 and twice with dielectric-dependent PBE0, 6 runs (96 atoms): 222 to 411 s each on 16 vCPUs (AMD EPYC, Intel Xeon).", "melt and quench of the film with PET-MAD, 16 runs (127 atoms): 1,519 to 6,025 s each on 4 vCPUs (AMD EPYC).", "relaxation of the sheet on the film with PET-MAD and D3, 16 runs (163 atoms): 392 to 1,162 s each on 4 vCPUs (AMD EPYC).", "r²SCAN+rVV10 relaxation of the stack in our DFT code, 16 runs (163 atoms): 99 to 319 s each on 16 vCPUs (AMD EPYC, Intel Xeon)."]}